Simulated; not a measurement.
{"material": "amorphous Si₂₀Ge₁₉As₁₅Te₄₆", "family": "selector and phase-change alloys", "design": {"base": "Te", "second": "Si", "second_percent": 20, "third": "Ge", "third_percent": 19, "fourth": "As", "fourth_percent": 15}, "nominal_atomic_percent": {"As": 15.0, "Ge": 19.0, "Si": 20.0, "Te": 46.0}, "method": "One cell of this glass, which learned potentials quenched from the melt and DFT then relaxed. One cell's values scatter about the glass's. The melts were cooled under a load, which was chosen to bring six trial glasses near their measured densities. So fast a quench leaves more disorder than a real glass has, and the composition may really crystallise or unmix. VASP then calculated the cells in r²SCAN+rVV10 at one k-point, without spin. A cell counts as relaxed if no force is over 0.15 eV/Å. A learned potential proposes how the ions follow a strain or a field, and directions in which it slides are pinned. That can leave one cell's modulus a fifth too high. The moduli are Voigt's averages, an upper bound. Neighbours are counted within 0.4 Å of the sum of their covalent radii but not across four-membered rings, and their means are over the atoms. The mean bond length averages each kind of bond's median. The formation energy is from the elements' crystals and molecules, whose runs had their own cutoff and k-meshes, with no correction. The electrons' responses are plain r²SCAN's. The spectrum is of independent electrons on a finer mesh, with the empty bands raised by HSE06's shift. Tauc's line is fitted where α is 100,000 to 400,000 per cm. The index is at 1550 nm, from that spectrum alone. The index leaves out the defects' absorption, below the Tauc gap or under 0.25 eV in r²SCAN. A nearly gapless cell's index can be a fifth from the others'.", "check_against_measurements": {"summary": "Against measurements on chalcogenide films and glasses, this method's mean error, and its root-mean-square error in a change, were: density 3% low and 4% (32 cases, and 1 with no value); Young's modulus 14% low and 20% (32 cases); index 7% high and 11% (18 cases); dielectric constant κ 4% high and 24% (8 cases, and 2 with no value); Tauc gap 22% low and 29% (27 cases). Over amorphous materials of all sorts, they were 1% high and 2% for 50 bond lengths, and 1% high and 13% for 53 coordination numbers. Between like materials the Tauc gap did no better than predicting no change. There were too few cases to judge dielectric constant κ. No formation energy or thermal conductivity was compared.", "properties": {"density": {"bar": "met", "least_change_taken_as_resolved": "10%"}, "Young's modulus": {"bar": "missed, with an error in a change of 20%, against a bar of 13% and 44% for predicting no change", "least_change_taken_as_resolved": "22%"}, "refractive index": {"bar": "missed, with an error in a change of 11%, against a bar of 3.5% and 22% for predicting no change", "least_change_taken_as_resolved": "13%"}, "mean bond length": {"bar": "missed, with an error in a change of 2.7% among films, against a bar of 2% and 22% for predicting no change", "least_change_taken_as_resolved": "4%"}, "mean coordination number": {"bar": "missed, with an error in a change of 13% (15% among films), against a bar of 10% and 69% for predicting no change", "least_change_taken_as_resolved": "17%"}}, "failed": {"Tauc gap, between like materials": "an error in a change of 29%, against a bar of 9% and 24% for predicting no change"}}, "atoms_in_the_cell": {"As": 16, "Ge": 19, "Si": 20, "Te": 46}, "density_g_per_cm3": 4.794, "youngs_modulus_gpa": 26.281, "mean_coordination": 2.95, "mean_bond_length_angstrom": 2.577, "formation_energy_ev_per_atom": 0.062, "bulk_modulus_gpa": 18.756, "shear_modulus_gpa": 10.376, "failures": [], "structure_from_the_learned_potential": {"cubic_cell_side_angstrom": 14.59, "positions_angstrom": {"As": [[7.353, 2.94, 4.515], [11.208, 9.835, 13.762], [2.561, 12.012, 7.421], [5.991, 2.388, 8.115], [14.17, 8.958, 14.098], [8.776, 0.787, 13.019], [6.418, 8.409, 3.776], [0.906, 2.808, 9.142], [5.273, 2.149, 11.494], [13.926, 1.589, 1.382], [3.233, 0.9, 6.574], [11.197, 9.501, 11.284], [1.837, 10.494, 3.995], [5.511, 10.551, 4.775], [7.151, 3.704, 10.989], [13.532, 12.787, 5.83]], "Ge": [[13.497, 4.97, 13.896], [9.143, 5.684, 9.471], [0.476, 2.177, 11.495], [7.98, 6.552, 13.426], [8.807, 3.266, 12.715], [2.232, 7.961, 11.903], [0.709, 6.452, 8.571], [9.24, 6.976, 5.796], [4.52, 3.618, 13.307], [12.408, 11.519, 10.577], [5.418, 6.796, 10.614], [4.677, 12.74, 1.242], [0.982, 14.256, 11.977], [3.607, 13.249, 5.42], [7.934, 8.766, 0.153], [9.699, 2.708, 3.866], [10.699, 4.583, 11.639], [10.363, 6.018, 1.962], [12.433, 10.561, 5.594]], "Si": [[3.243, 7.548, 5.675], [7.716, 3.369, 6.82], [10.405, 11.043, 6.861], [14.539, 11.162, 0.31], [6.4, 0.749, 13.14], [0.174, 9.146, 11.767], [7.242, 11.334, 6.253], [14.5, 11.053, 2.665], [0.86, 1.846, 3.228], [1.354, 4.645, 4.66], [0.847, 11.383, 6.025], [5.517, 0.431, 6.894], [7.951, 3.426, 0.409], [1.174, 8.421, 4.989], [6.28, 9.594, 1.692], [14.061, 13.156, 3.555], [7.861, 2.007, 9.501], [12.362, 11.912, 14.227], [12.522, 0.076, 2.641], [2.138, 14.208, 8.243]], "Te": [[12.514, 9.6, 3.191], [13.041, 7.664, 10.755], [3.245, 14.222, 10.49], [12.623, 2.744, 12.471], [6.998, 11.862, 2.526], [8.119, 14.381, 10.664], [1.894, 3.417, 13.591], [1.719, 7.44, 14.43], [2.113, 5.636, 10.718], [10.955, 13.059, 1.42], [2.306, 0.639, 14.208], [12.142, 13.472, 12.275], [7.709, 5.492, 1.781], [4.028, 10.159, 0.765], [14.409, 2.779, 5.333], [11.153, 12.687, 8.617], [8.482, 9.565, 7.604], [1.846, 14.056, 3.325], [11.315, 0.833, 4.76], [14.35, 0.5, 8.558], [10.781, 4.9, 4.733], [13.545, 4.419, 8.501], [5.687, 2.193, 0.709], [5.099, 6.18, 13.348], [12.987, 3.986, 1.78], [4.61, 9.014, 7.091], [7.997, 7.77, 10.892], [1.951, 12.145, 13.803], [8.817, 10.938, 13.529], [9.833, 2.561, 7.989], [9.492, 8.609, 2.262], [10.979, 6.929, 7.904], [2.714, 5.291, 6.748], [2.743, 3.491, 2.887], [4.151, 7.104, 3.376], [7.191, 5.79, 7.229], [14.294, 9.205, 6.998], [6.421, 0.475, 4.516], [6.155, 12.816, 8.045], [4.371, 9.215, 11.287], [9.583, 1.829, 1.419], [11.003, 6.258, 13.712], [0.385, 11.175, 10.305], [0.039, 6.611, 3.682], [5.683, 12.948, 13.303], [9.209, 12.547, 5.237]]}}, "structure_relaxed_by_dft": {"cubic_cell_side_angstrom": 14.614, "positions_angstrom": {"As": [[7.31, 2.9, 4.557], [11.107, 9.881, 13.617], [2.553, 11.978, 7.404], [5.969, 2.341, 8.189], [14.102, 8.841, 14.112], [8.818, 0.794, 13.091], [6.434, 8.507, 3.595], [1.057, 2.707, 9.189], [5.32, 2.194, 11.51], [13.905, 1.554, 1.362], [3.204, 0.848, 6.607], [11.183, 9.569, 11.142], [1.703, 10.382, 4.038], [5.467, 10.522, 4.793], [7.217, 3.713, 11.002], [13.542, 12.789, 5.842]], "Ge": [[13.532, 4.912, 14.036], [9.172, 5.66, 9.401], [0.534, 2.155, 11.568], [7.933, 6.625, 13.313], [8.871, 3.28, 12.758], [2.242, 8.021, 11.959], [0.825, 6.451, 8.573], [9.321, 6.805, 5.681], [4.61, 3.683, 13.314], [12.483, 11.569, 10.501], [5.385, 6.866, 10.584], [4.937, 13.23, 1.391], [1.161, 14.321, 12.216], [3.562, 13.247, 5.4], [7.721, 8.942, 14.455], [9.697, 2.712, 3.926], [10.793, 4.612, 11.714], [10.374, 6.283, 1.895], [12.415, 10.568, 5.685]], "Si": [[3.242, 7.534, 5.624], [7.68, 3.279, 6.85], [10.379, 11.12, 6.882], [14.495, 11.042, 0.289], [6.448, 0.799, 13.153], [0.121, 9.098, 11.788], [7.211, 11.355, 6.251], [14.419, 10.961, 2.674], [0.811, 1.778, 3.217], [1.346, 4.578, 4.739], [0.8, 11.368, 6.059], [5.489, 0.381, 6.968], [8.018, 3.492, 0.421], [1.086, 8.345, 5.098], [6.231, 9.83, 1.54], [14.034, 13.083, 3.552], [7.886, 1.963, 9.535], [12.372, 11.904, 14.177], [12.531, 14.602, 2.587], [2.137, 14.139, 8.281]], "Te": [[12.45, 9.528, 3.306], [13.012, 7.667, 10.687], [3.252, 14.064, 10.538], [12.709, 2.68, 12.507], [7.159, 12.007, 2.427], [8.141, 14.377, 10.738], [1.959, 3.449, 13.643], [1.786, 7.578, 14.512], [2.181, 5.679, 10.779], [10.949, 13.017, 1.351], [2.471, 0.776, 14.345], [12.305, 13.51, 12.243], [7.742, 5.569, 1.776], [3.839, 10.741, 1.24], [14.483, 2.659, 5.416], [11.161, 12.781, 8.605], [8.504, 9.567, 7.521], [1.794, 14.003, 3.261], [11.37, 0.776, 4.714], [14.392, 0.46, 8.668], [10.907, 4.646, 5.138], [13.744, 4.365, 8.543], [5.732, 2.261, 0.698], [5.132, 6.269, 13.34], [12.861, 3.896, 1.846], [4.716, 8.973, 7.005], [7.992, 7.767, 10.772], [1.934, 12.061, 13.785], [8.782, 11.085, 13.248], [9.824, 2.496, 7.969], [9.449, 8.876, 1.841], [11.034, 6.957, 7.831], [2.834, 5.254, 6.738], [2.687, 3.448, 2.898], [4.11, 7.216, 3.284], [7.244, 5.738, 7.246], [14.291, 9.197, 7.119], [6.41, 0.418, 4.589], [6.128, 12.775, 8.106], [4.377, 9.307, 11.312], [9.5, 1.771, 1.475], [11.141, 6.328, 13.826], [0.448, 11.14, 10.351], [14.539, 6.516, 3.836], [5.638, 13.052, 13.382], [9.154, 12.711, 5.349]]}}, "run_times": ["melt and quench on a learned NEP in LAMMPS, and an anneal on PET-MAD-S 1.6, 6 runs (95 to 101 atoms): 695 to 1,445 s each on 4 vCPUs (AMD EPYC, Intel Xeon).", "r²SCAN+rVV10 relaxation in VASP, 6 runs (95 to 101 atoms): 507 to 1,463 s each on 16 vCPUs (AMD EPYC, Intel Xeon).", "r²SCAN response to a field in VASP, with no result: 81 s on 16 vCPUs (AMD EPYC).", "r²SCAN+rVV10 elastic constants in VASP, 6 runs (95 to 101 atoms): 637 to 1,037 s each on 16 vCPUs (AMD EPYC, Intel Xeon).", "HSE06 levels in VASP, 4 runs (95 to 101 atoms): 148 to 309 s each on 16 vCPUs (AMD EPYC).", "r²SCAN optical spectrum in VASP, 4 runs (95 to 101 atoms): 394 to 666 s each on 16 vCPUs (AMD EPYC, Intel Xeon).", "r²SCAN response to a field in VASP, 3 runs (99 to 101 atoms): 1,749 to 3,674 s each on 16 vCPUs (AMD EPYC, Intel Xeon).", "r²SCAN+rVV10 force constants in VASP, 3 runs (99 to 101 atoms): 508 to 576 s each on 16 vCPUs (AMD EPYC)."]}